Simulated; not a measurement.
{"what": "The passage of one Sc atom through monolayer 1H-MoTe₂ with one Mo vacancy.", "series": ["Metals through monolayer 1H-MoTe₂ with one Mo vacancy (the metal changes)", "Sc through openings in monolayer 1H-MoTe₂ (the opening changes)", "Sc through sheets with one metal vacancy (the sheet changes)"], "method": "Plane-wave PAW DFT in our DFT code, with a smooth cutoff about 450 eV, Gaussian smearing of 0.01 eV, a dipole correction and a search for lower electronic states at each minimum and top. Structures, and every value that names no other method, are from r²SCAN+rVV10 on Γ alone, at its own lattice constant. The values of HSE06+rVV10, rev-vdW-DF2, RPBE are single points at those structures, and not their own minima or saddles. HSE06's rVV10 has our DFT code's own fitted damping. RPBE has no dispersion. Each value under energies includes the change that r²SCAN+rVV10 gave on a Γ-centred 3×3 k-mesh. The periodic cell is neutral, with one guest, and the sheet free-standing, with no substrate, metal film or field. Energies are static, with no zero-point or thermal terms, and with collinear spin and no spin–orbit coupling.", "search": "The learned potential PET-MAD-S 1.6 proposed the structures: it dropped the atom on up to ten spots of each face (or of one, where they're alike) and put it at 16 random places in the sheet, all within 2.6 Å of the defect's middle, and relaxed 2 ways through, of which 1 had its minima relaxed in DFT. The minima and tops given here were then relaxed in r²SCAN+rVV10, with every atom free and the cell fixed, the tops by a climbing elastic band. The atom was also dropped into the widest channel in r²SCAN+rVV10 itself. The path is the lowest over all those hops, which may be joined through copies by symmetry. Hops that looked far lower than the highest weren't climbed. No path was tried on which the atom stays behind in place of one of the sheet's, so a lower route may exist.", "lab_check": "The barriers are unchecked, as we found no measured one for a metal's passage through a known opening. Against related measurements, mostly on supported sheets or bulk crystals, r²SCAN+rVV10 missed two of our marks. Taking a top under the free atom's energy plus 0.3 eV as passable, it gave 4 of 5 reported outcomes (3 of them inferred with DFT's help), but not the only one that was blocked, Au at bilayer silica. For K on graphene it gave a binding 46% (0.46 eV) stronger, and a height just over 7% lower, than those on graphite, against marks of 25% and 7%. It met our marks on 6 bond lengths in graphene's holes (1.2% off on average; 4 are EXAFS fits of N-doped carbon powders) and on adatoms' sites and magnetism (5 of 6 right, but not Co's site).", "known_errors": "The search can miss a lower path or minimum. A second one, with other random starts and twice the effort, moved 5 of 58 random cases' barriers by over 0.1 eV: one down by 0.4 eV (53%), and four up by 8 to 14%. Another learned potential led DFT to a barrier over 0.1 eV lower in 2 of 27 (by 4 to 5%), and to such a deeper minimum in 1 of 28 (by 7% of its binding). Cells about twice as large moved 10 barriers by 0.05 eV on average (1.5% of their mean, but 45% of the smallest), and their binding energies by up to 7%, though the cases that depend most on the k-mesh weren't among them. In 4 cases VASP, on the same structures, differed by up to 0.02 eV in the barrier (at most 8%) and up to 0.13 eV in the binding energy (29% of that one).", "definitions": "A minimum counts if the guest has pulled none of the sheet's atoms from its place and lies within 3.4 Å of the defect's axis, or else only where no other was found. A landing is the lowest such one that an atom dropped from that side relaxed into, which can lie within the sheet, or at which the proposed paths stopped at over 2.3 Å from the middle on that side, if the way from there has the same top. A barrier is the path's top over that landing, so it leaves out the energy to get away again afterwards. The binding energy is the free atom's and the empty sheet's, less that of the deepest minimum that counts, which needn't lie on the path. A height is over the sheet's middle plane, as that lies about the atom. The solid metal is hcp Sc.", "empty_sheet": {"cell": "Te42Mo20", "unstrained_lattice_constant_A": 3.54, "faces_are_alike": true, "widest_straight_channel_radius_to_the_nuclei_A": 2.06, "cell_moment_muB": {"r²SCAN+rVV10": 4.0, "HSE06+rVV10": 4.0, "rev-vdW-DF2": 4.0, "RPBE": 4.0}, "highest_filled_and_lowest_empty_level_from_the_upper_vacuum_eV": {"r²SCAN+rVV10": [-4.87, -4.43], "HSE06+rVV10": [-5.09, -4.28]}, "about": "This is the lowest form that was found from starts near the plain cut. One whose atoms have hopped to other sites could be lower.", "largest_move_as_the_opening_relaxed_A": 0.32}, "free_atom_moment_muB": {"r²SCAN+rVV10": 1.0, "HSE06+rVV10": 1.0, "rev-vdW-DF2": 1.0, "RPBE": 1.0}, "outcome": "A trap lies on the path, out of which the atom has to climb about 4.6 eV in r²SCAN+rVV10, more than the barrier from above. In r²SCAN+rVV10 the opening holds the atom 7.0 eV more tightly than the perfect sheet does, so getting away costs more than passing.", "energies": {"barrier_from_above_eV": {"r²SCAN+rVV10": 0.18, "HSE06+rVV10": 0.01, "rev-vdW-DF2": 0.26, "RPBE": 0.23}, "binding_energy_eV": {"r²SCAN+rVV10": 8.85, "HSE06+rVV10": 8.89, "rev-vdW-DF2": 8.41, "RPBE": 7.79}, "top_over_the_free_atom_eV": {"r²SCAN+rVV10": -4.32, "HSE06+rVV10": -4.34, "rev-vdW-DF2": -4.01, "RPBE": -3.45}, "top_over_the_deepest_minimum_eV": {"r²SCAN+rVV10": 4.53, "HSE06+rVV10": 4.55, "rev-vdW-DF2": 4.39, "RPBE": 4.34}, "deepest_minimum_over_the_solid_metal_eV": {"r²SCAN+rVV10": -4.65}, "top_over_the_solid_metal_eV": {"r²SCAN+rVV10": -0.12}, "deepest_minimum_over_an_adatom_on_the_perfect_sheet_eV": {"r²SCAN+rVV10": -6.99, "HSE06+rVV10": -7.32, "rev-vdW-DF2": -6.7, "RPBE": -6.61}, "top_over_an_adatom_on_the_perfect_sheet_eV": {"r²SCAN+rVV10": -2.46, "HSE06+rVV10": -2.77, "rev-vdW-DF2": -2.3, "RPBE": -2.26}}, "agreement": {"barrier_from_above": "The 4 functionals span 0.25 eV (139% of r²SCAN+rVV10's value), and agree on the sign.", "binding_energy": "The 4 functionals span 1.10 eV (12% of r²SCAN+rVV10's value), and agree on the sign.", "top_over_the_free_atom": "The 4 functionals span 0.89 eV (21% of r²SCAN+rVV10's value), and agree on the sign."}, "landing_from_above": {"height_A": 3.07, "nearest_neighbours_A": {"Te": [2.65, 2.65, 2.65]}, "guest_hirshfeld_moment_muB": 0.01, "guest_bader_charge_e": 1.48, "largest_move_of_a_sheet_atom_A": 0.62, "cell_moment_muB": {"r²SCAN+rVV10": 1.0, "HSE06+rVV10": 1.0, "rev-vdW-DF2": 1.0, "RPBE": 1.0}, "highest_filled_and_lowest_empty_level_from_the_upper_vacuum_eV": {"r²SCAN+rVV10": [-4.32, -3.88], "HSE06+rVV10": [-4.63, -3.82]}}, "deepest_minimum": {"height_A": 0.0, "nearest_neighbours_A": {"Te": [2.84, 2.84, 2.84, 2.84, 2.84, 2.84]}, "guest_hirshfeld_moment_muB": 0.15, "guest_bader_charge_e": 1.55, "largest_move_of_a_sheet_atom_A": 0.42, "cell_moment_muB": {"r²SCAN+rVV10": 3.0, "HSE06+rVV10": 3.0, "rev-vdW-DF2": 3.0, "RPBE": 3.0}, "highest_filled_and_lowest_empty_level_from_the_upper_vacuum_eV": {"r²SCAN+rVV10": [-5.1, -4.6], "HSE06+rVV10": [-5.37, -4.41]}}, "top_of_the_path": {"height_A": 2.35, "nearest_neighbours_A": {"Te": [2.64, 2.64, 2.64]}, "guest_hirshfeld_moment_muB": 0.01, "guest_bader_charge_e": 1.56, "largest_move_of_a_sheet_atom_A": 0.93, "cell_moment_muB": {"r²SCAN+rVV10": 1.0, "HSE06+rVV10": 1.0, "rev-vdW-DF2": 1.0, "RPBE": 1.0}, "highest_filled_and_lowest_empty_level_from_the_upper_vacuum_eV": {"r²SCAN+rVV10": [-4.5, -4.05], "HSE06+rVV10": [-4.82, -4.02]}, "energy_of_bending_the_sheet_alone_eV": 1.43}, "path": {"about": "From above to below, in r²SCAN+rVV10, without the finer mesh. Energies count from the landing from above, and the images' include the smearing's entropy.", "steps": [{"minimum_eV": 0.0, "height_A": 3.07, "nearest_neighbours_A": {"Te": [2.65, 2.65, 2.65]}}, {"hop": "climbed", "top_eV": 0.18, "images_height_A": [3.07, 2.35, 1.48, 0.7, 0.24, 0.0], "images_eV": [0.0, 0.18, -0.91, -3.06, -4.13, -4.37], "images_cell_moment_muB": [1.0, 1.0, 1.0, 3.0, 3.0, 3.0]}, {"minimum_eV": -4.37, "height_A": 0.0, "nearest_neighbours_A": {"Te": [2.84, 2.84, 2.84, 2.84, 2.84, 2.84]}}, {"hop": "a copy of another by symmetry", "top_eV": 0.18, "images_height_A": [-0.0, -0.24, -0.7, -1.48, -2.35, -3.07], "images_eV": [-4.37, -4.13, -3.06, -0.91, 0.18, 0.0], "images_cell_moment_muB": [3.0, 3.0, 3.0, 1.0, 1.0, 1.0]}, {"minimum_eV": 0.0, "height_A": -3.07, "nearest_neighbours_A": {"Te": [2.65, 2.65, 2.65]}}], "crosses_this_far_from_the_axis_A": 0.0}, "structures": {"about": "Cartesian positions in Å, from r²SCAN+rVV10, of the guest and of 24 of the sheet's atoms about its way.", "cell": [[15.928, 3.065, 0.0], [-10.619, 12.261, 0.0], [0.0, 0.0, 18.0]], "empty": ["Te 1.80 -1.00 1.67", "Te 1.80 -1.00 -1.67", "Mo -1.86 3.22 0.00", "Te 0.00 1.91 1.51", "Te 0.00 1.90 -1.51", "Te -1.76 5.14 1.86", "Te -1.76 5.14 -1.86", "Mo 3.71 -0.03 0.00", "Mo 1.85 3.23 0.00", "Te 3.54 2.03 1.79", "Te 3.54 2.03 -1.79", "Te 1.76 5.15 1.86", "Te 1.76 5.15 -1.86", "Te -3.57 -4.09 1.83", "Te -3.57 -4.09 -1.83", "Mo -1.83 -3.14 0.00", "Te 0.00 -4.06 1.80", "Te 0.00 -4.06 -1.80", "Mo -3.72 -0.03 0.00", "Te -1.80 -1.00 1.67", "Te -1.80 -1.00 -1.67", "Te -3.55 2.03 1.79", "Te -3.55 2.03 -1.79", "Mo 1.83 -3.14 0.00"], "landing_from_above": ["Sc 0.00 0.01 3.20", "Te 2.01 -1.16 1.92", "Te 1.72 -0.99 -1.58", "Mo -1.81 3.20 0.03", "Te 0.00 2.34 1.94", "Te -0.01 1.96 -1.54", "Te -1.80 5.22 1.82", "Te -1.77 5.13 -1.84", "Mo 3.68 -0.03 0.02", "Mo 1.80 3.20 0.03", "Te 3.55 2.06 1.78", "Te 3.50 2.03 -1.77", "Te 1.80 5.22 1.82", "Te 1.77 5.13 -1.84", "Te -3.60 -4.15 1.81", "Te -3.53 -4.09 -1.83", "Mo -1.81 -3.17 0.03", "Te 0.01 -4.12 1.80", "Te 0.01 -4.06 -1.79", "Mo -3.68 -0.04 0.03", "Te -2.01 -1.16 1.92", "Te -1.72 -0.99 -1.58", "Te -3.56 2.05 1.78", "Te -3.51 2.02 -1.77", "Mo 1.82 -3.17 0.03"], "deepest_minimum": ["Sc 0.00 0.00 0.00", "Te 1.88 -1.09 1.83", "Te 1.88 -1.09 -1.83", "Mo -1.79 3.20 0.00", "Te 0.00 2.17 1.83", "Te 0.00 2.17 -1.83", "Te -1.78 5.17 1.83", "Te -1.78 5.17 -1.83", "Mo 3.66 -0.05 0.00", "Mo 1.78 3.20 0.00", "Te 3.52 2.04 1.77", "Te 3.52 2.04 -1.77", "Te 1.78 5.17 1.83", "Te 1.78 5.17 -1.83", "Te -3.58 -4.12 1.83", "Te -3.58 -4.12 -1.83", "Mo -1.87 -3.14 0.00", "Te 0.01 -4.06 1.77", "Te 0.01 -4.06 -1.77", "Mo -3.67 -0.06 0.00", "Te -1.89 -1.09 1.83", "Te -1.89 -1.09 -1.83", "Te -3.52 2.03 1.77", "Te -3.52 2.03 -1.77", "Mo 1.88 -3.14 0.00"], "top_of_the_path": ["Sc 0.00 0.03 2.56", "Te 2.23 -1.29 2.04", "Te 1.72 -0.99 -1.50", "Mo -1.81 3.23 0.08", "Te 0.00 2.62 2.09", "Te 0.00 1.95 -1.43", "Te -1.83 5.29 1.81", "Te -1.77 5.12 -1.84", "Mo 3.71 -0.04 0.06", "Mo 1.80 3.24 0.07", "Te 3.56 2.06 1.80", "Te 3.46 2.02 -1.74", "Te 1.83 5.30 1.81", "Te 1.77 5.13 -1.84", "Te -3.64 -4.21 1.79", "Te -3.53 -4.09 -1.84", "Mo -1.83 -3.19 0.06", "Te 0.01 -4.14 1.82", "Te 0.01 -4.03 -1.77", "Mo -3.72 -0.06 0.06", "Te -2.23 -1.29 2.04", "Te -1.72 -0.99 -1.50", "Te -3.57 2.05 1.80", "Te -3.48 2.00 -1.74", "Mo 1.85 -3.19 0.06"]}, "run_times": ["relaxation with r²SCAN+rVV10 in our DFT code (3 atoms): 9 s on 8 vCPUs (AMD EPYC).", "starting structures, relaxed by the learned potential PET-MAD-S 1.6 (62 atoms): 40 s on 4 vCPUs (AMD EPYC).", "r²SCAN+rVV10 relaxations in our DFT code, with searches for lower electronic states, 25 runs (62 to 63 atoms): 270 to 1,670 s each on 16 vCPUs (AMD EPYC, AMD EPYC 9755, Intel Xeon).", "a search for resting places and paths, by the learned potential PET-MAD-S 1.6 (63 atoms): 149 s on 8 vCPUs (Intel Xeon).", "r²SCAN+rVV10 climbing elastic band in our DFT code, with a search for lower electronic states at its top (63 atoms): 2,079 s on 16 vCPUs (AMD EPYC).", "single points in our DFT code, with searches for lower electronic states, by r²SCAN+rVV10, rev-vdW-DF2, RPBE, 5 runs (1 to 63 atoms): 42 to 2,647 s each on 16 vCPUs (AMD EPYC, AMD EPYC 9755).", "HSE06+rVV10 single point in our DFT code, started from r²SCAN+rVV10's, with searches for lower electronic states, 3 runs (63 atoms): 67 to 106 s each on one H100.", "single points in our DFT code, with searches for lower electronic states, by r²SCAN+rVV10 (62 atoms): 1,063 s on 16 vCPUs (AMD EPYC 9755).", "HSE06+rVV10 single point in our DFT code, started from r²SCAN+rVV10's, with searches for lower electronic states, 2 runs (1 to 62 atoms): 17 to 86 s each on one H200.", "r²SCAN+rVV10 relaxation of the solid metal in our DFT code (2 atoms): 19 s on 8 vCPUs (AMD EPYC)."]}